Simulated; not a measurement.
{"formula": "Ga2AmSe4", "space_group": "Cccm", "property": "magnetic ground state among collinear orders", "method": {"name": "r²SCAN+rVV10", "program": "dft", "known_error": "On compounds of Ce, Yb and the actinides in our tests, it told rightly whether a magnet has a net moment or is an antiferromagnet in 29 of 41, and gave moments to 30 of 43 that have no magnetic order."}, "notes": ["The moments are spins alone, and a site's is that within a sphere whose radius is about 0.4 of its atom's shortest bond.", "The values with spin–orbit coupling rest on a further run, with no atom moved and the spins started along c. All the others leave it out.", "Nearly all the compounds of Am from which the hull is built are copies of like elements' compounds, so a missing competing phase is likelier than usual.", "A partly filled 5f shell has several states in r²SCAN, and a calculation can end in one that is up to 0.1 eV per atom above the lowest, with another gap and another ranking of the magnetic orders. In our tests against measurement, r²SCAN bound trivalent americium too weakly, by about 0.8 eV for each Am atom, and tetravalent by 0.4. So it can make americium divalent where it really isn't.", "The moments on americium are the spins alone, without the orbital moment. In trivalent americium, the usual kind, the orbital moment cancels the spin, so americium may really have no moment.", "r²SCAN puts the filled 5f levels of americium too high and the empty ones too low, so the real gap may be much wider than r²SCAN's.", "With spin–orbit coupling a gap in r²SCAN+rVV10 is usually too narrow, so it needn't be nearer the real one than the gap without."], "caution": "Some of these results are doubtful; see the notes after them.", "values": {"magnetic_order": "antiferromagnetic", "kind_of_order_is_decided_in_this_method": false, "net_moment_μB_per_formula_unit": 0.0, "site_moments_μB": {"Am": [6.64, -6.64]}, "with_spin_orbit": {"sizes_of_spin_moments_μB": {"Am": 6.44}}, "without_it_on_the_same_k_points": {"sizes_of_spin_moments_μB": {"Am": 6.64}}, "list_of_orders": [{"order": "the ground state's order (spins opposed in all of the Am–Am pairs at 5.36 Å and none at 6.18 Å)", "energy_meV_per_magnetic_atom": -0.2}, {"order": "parallel spins", "energy_meV_per_magnetic_atom": 0}, {"order": "spins opposed in half of the Am–Am pairs at 5.36 Å and none at 6.18 Å", "energy_meV_per_magnetic_atom": 0.3}, {"order": "spins opposed in all of the Am–Am pairs at 5.36 Å and half at 6.18 Å", "energy_meV_per_magnetic_atom": 0.3}, {"order": "spins opposed in half of the Am–Am pairs at 5.36 Å and all at 6.18 Å", "energy_meV_per_magnetic_atom": 1.2}]}, "structure": {"cell": {"a": 6.28, "b": 10.639, "c": 10.712}, "sites": [["Ga", "8l", 0.0015, 0.262, 0], ["Am", "4a", 0, 0, 0.25], ["Se", "8k", 0.25, 0.25, 0.1728], ["Se", "8l", 0.2331, 0.9226, 0]], "relaxed_in": "r²SCAN+rVV10", "starting_structure": "a guess, made by putting other elements into another crystal's structure, with its cell estimated from like compounds, by learned potentials and a fit to DFT's volumes"}, "ground_state": {"method": "r²SCAN+rVV10", "program": "dft", "energy_above_hull_meV_per_atom": 17}, "notes_on_the_results": {"notes": ["By their coarse meshes of k-points, the list's energies can be several meV off.", "One compound that might be among its lowest competing phases, Ga₅Am₉Se₂₁ (structure by analogy, space group R3, with 70 atoms in its primitive cell), went uncalculated, so the energy above the hull may be too low.", "Another structure of this formula, one built by analogy with a form of EuGa₂Se₄, in space group Fddd, lies 8 meV per atom below the crystal.", "The magnetic order is undecided, since the lowest states are too close to rank with confidence. One of them has a net moment of 7.0 μB per formula unit, and the values are for another. Spins are opposed in all of the Am–Am pairs at 5.36 Å and in none at 6.18 Å. The spins form alternating (001) layers, 5.4 Å apart. The pairs that Se bridges at over 140° are Am–Se–Am at 6.18 Å (150°), all parallel.", "This is the lowest state found from nine collinear starts. The list's distances and energies, per Am, are from rougher runs with fewer k-points, on the structure relaxed from parallel spins. With the full k-points, and relaxed only where that promised a gain, this state lies 0.2 meV per Am below parallel spins. Relaxing this order promised next to no gain, so its structure is the one to which the parallel start relaxed. The list leaves out further states, from +0.5 up."]}}